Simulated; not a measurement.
{"property": "nucleation of a metal on a surface: a small cluster, flat against heaped", "metal": "Mn", "atoms": 4, "substrate": "Si(111), with one CH₃ on each top Si atom", "series": ["Mn clusters on Si(111), with one CH₃ on each top Si atom, by the number of atoms", "Clusters of 4 atoms on Si(111), with one CH₃ on each top Si atom, by the metal", "Clusters of 4 Mn atoms, by the substrate"], "slab": "The slab was cut from the bulk crystal, with 3 bilayers and an H-capped back. The lowest bilayer and its H are held. Its cell has 99 atoms. A cluster on top may be only metastable, and bindings can't be compared between metals here.", "method": "Plane-wave PAW DFT, with a dipole correction, a 2×2 k-mesh and 0.03 eV of Gaussian smearing, from which the energies are extrapolated to none. r²SCAN+rVV10 (cutoff 510 eV) chose the structures. PBEsol (510 eV) and rev-vdW-DF2 (510 eV) relaxed those again wherever they give a value, with no wider search. All are on r²SCAN+rVV10's lattice. HSE06+D3(BJ) (510 eV) gives single points on r²SCAN+rVV10's structures. In the DFT code each final energy had a search for lower electronic states with collinear spins, which doesn't try every magnetic order. There is no spin–orbit, zero-point or thermal term, and no vibrations were calculated. The free atom is in each method's lowest state, which needn't be the real atom's.", "search": "The learned potentials PET-MAD-S v1.6.0 and PET-OMat-S v1.0.0 (with D3) and a third one relaxed 558 random, grown and altered starts, some of them as deep as the lone adatom, and any that split or came within 4.3 Å of its periodic image was dropped. r²SCAN+rVV10 at 450 eV on a 1×1 k-mesh shifted off Γ began to relax 28 of their low structures, and went on with 18, of which 12 had the full settings. A potential also chose some of the relaxations' steps, but every structure here ends on DFT's own forces (at most 0.06 eV/Å, or 0.08 in the other relaxed methods). The lone adatom was relaxed from a structure that another search had found.", "definitions": "A cluster is heaped if an atom sits on top of others, or stands over 1.2 Å above one and clearly further from the slab, so an upright one counts. Any other is called flat, and can be tilted, puckered or even three-dimensional. Either may be a saddle. One under which a bond of the slab has parted counts apart, as reacted. Reactions, alloying and defects weren't searched for. But for their difference, the energies are of the lower of flat and heaped, and a positive binding is a gain.", "known_errors": "This method missed our own marks against measurements. In r²SCAN+rVV10, dimers' binding on metals had a median error of 47% (0.09 eV; always guessing the measured median gives 34%), too strong in 6 of 14, with the right sign in 10 of 11 changes over 0.1 eV. Lone atoms' binding, nearly all on metals, had a median error of 26% (0.53 eV; always guessing the measured median gives 15%), too strong in 21 of 26, with the right sign in 48 of 62 changes over 0.1 eV. Whether the flat cluster of six is the lower gave the observed wetting in 50 of 59 pairs, and wrongly said 'wets' in 9 and 'does not wet' in 0, while guessing that metals alone are wetted gets 50. No nitride, silica or passivated face was among these. A search of twice the effort from another seed, on 25 random pairs of this sort, ended over 0.1 eV lower for 8 of 129 structures and as much higher for 1 (by at most 1.2 eV, or 11% of that one's binding against free atoms). It found 6 forms that the first hadn't, and missed 3. With a denser mesh (and a metal one layer thicker) or a wider sheet, the binding per atom of 12 clusters of four against free atoms moved by at most 0.09 eV (2%). Heaped less flat moved by at most 0.11 eV (10% of its mean size), but for one case whose new search missed the lowest heap, by 2.0 eV.", "doubts": ["Some of these results are doubtful; see the notes after them."], "note": "Its flat form's atoms differ in height by 1.0 Å, so that form isn't a level layer.", "energies_eV": {"heaped less flat, for the whole cluster (positive if flat is lower)": {"r²SCAN+rVV10": 3.56, "PBEsol": 8.74, "rev-vdW-DF2": 5.78, "HSE06+D3(BJ)": 0.78}, "binding per atom, against lone adatoms": {"r²SCAN+rVV10": 0.37, "PBEsol": 0.52, "rev-vdW-DF2": 0.53, "HSE06+D3(BJ)": 0.32}, "binding of the last atom, against a lone adatom": {"r²SCAN+rVV10": 0.65, "PBEsol": 1.06, "rev-vdW-DF2": 1.16}, "binding per atom, against free atoms": {"r²SCAN+rVV10": 2.06, "PBEsol": 3.52, "rev-vdW-DF2": 2.53, "HSE06+D3(BJ)": 1.03}, "binding against two clusters, of 2 and 2 atoms": {"r²SCAN+rVV10": 0.8, "PBEsol": 1.35, "rev-vdW-DF2": 1.3, "HSE06+D3(BJ)": 0.71}}, "agreement_on_the_sign": {"heaped less flat, for the whole cluster (positive if flat is lower)": "all 4 methods agree", "binding per atom, against lone adatoms": "all 4 methods agree"}, "changes_of_form": ["The methods' values for the flat cluster are of unlike magnetic states, whose atoms' moments sum to 10.7 μB in r²SCAN+rVV10, 0.0 μB in PBEsol, 0.0 μB in rev-vdW-DF2 and 12.0 μB in HSE06+D3(BJ)."], "reacted_over_the_lowest_intact_in_r²SCAN+rVV10_eV": -0.58, "structures_in_r²SCAN+rVV10": {"surface_cell_ang": [[11.53, 0.0], [-5.77, 9.99]], "flat": {"shape": "three-dimensional", "raised_atoms": 0, "distances_between_neighbours_ang": [2.47, 2.49, 2.53], "each_atom's_nearest_in_the_slab_ang": ["Si 2.36, Si 2.42, Si 2.47, Si 2.49, Si 2.58, Si 2.60", "Si 2.35, Si 2.39, Si 2.44, Si 2.48, Si 2.59, Si 2.64", "Si 2.41, Si 2.41, Si 2.45, Si 2.46, Si 2.54, Si 2.62", "Si 2.37, Si 2.42, Si 2.42, Si 2.46, Si 2.55, Si 2.69"], "heights_over_the_clean_slab's_highest_atom_but_H_ang": [-3.34, -4.38, -3.42, -4.21], "largest_move_of_a_slab_atom_but_H_ang": 0.28, "atoms'_Hirshfeld_moments_muB": [2.8, 2.6, 2.7, 2.6], "moment_of_the_cell_muB": 12.0, "highest_filled_and_lowest_empty_level_on_the_mesh_from_the_vacuum_eV": [-3.08, -2.74], "binding_within_the_cluster_lifted_off_and_frozen_eV": 2.39, "binding_of_that_frozen_cluster_to_the_slab_eV": 5.83, "distance_to_its_periodic_image_ang": 7.6, "atoms_from_its_middle_ang": ["Mn -0.47 -1.44 0.49", "Mn 1.56 -0.34 -0.54", "Mn 1.31 1.95 0.42", "Mn -2.41 -0.17 -0.37"], "nearest_slab_atoms_ang": ["Si 1.49 -2.59 -1.23", "Si 1.53 -2.51 1.16", "Si -4.34 0.90 -1.22", "Si 3.50 0.86 -1.25", "Si -0.72 0.91 1.20", "Si 1.41 4.23 1.19", "Si -0.41 0.95 -1.16", "Si -2.49 -2.55 1.21", "Si -2.58 -0.32 2.04", "Si 1.57 2.01 -2.02", "Si 3.37 0.81 1.12", "Si -2.35 -2.50 -1.17", "Si 1.29 -0.20 1.92", "Si -0.41 -1.31 -1.99", "Si 3.42 -1.39 -2.00", "Si -0.47 -3.59 1.95", "Si -2.35 1.98 -1.99", "Si -0.54 3.10 2.01", "Si -4.40 0.87 1.17", "Si -4.29 -1.36 -1.98", "Si 3.34 3.05 1.92", "Si 1.47 4.22 -1.18"]}, "heaped": {"shape": "three-dimensional", "raised_atoms": 1, "distances_between_neighbours_ang": [2.73, 2.73, 2.74, 2.74, 2.74, 2.74], "each_atom's_nearest_in_the_slab_ang": ["H 5.36", "H 3.14, H 3.45, H 3.50", "H 3.08, H 3.21, H 3.35, C 3.44", "H 3.09, H 3.45"], "heights_over_the_clean_slab's_highest_atom_but_H_ang": [5.64, 3.4, 3.39, 3.4], "largest_move_of_a_slab_atom_but_H_ang": 0.02, "bader_charge_e": 0.09, "atoms'_Hirshfeld_moments_muB": [5.0, 4.9, 4.9, 4.9], "moment_of_the_cell_muB": 20.0, "highest_filled_and_lowest_empty_level_on_the_mesh_from_the_vacuum_eV": [-4.26, -3.25], "binding_within_the_cluster_lifted_off_and_frozen_eV": 4.28, "binding_of_that_frozen_cluster_to_the_slab_eV": 0.38, "distance_to_its_periodic_image_ang": 9.2, "atoms_from_its_middle_ang": ["Mn 0.00 0.00 1.68", "Mn -0.83 1.34 -0.56", "Mn 1.58 0.05 -0.56", "Mn -0.74 -1.39 -0.56"], "nearest_slab_atoms_ang": ["H 1.00 -0.29 -3.57", "H -1.22 -1.00 -3.59", "H -1.42 0.75 -3.58", "H 2.42 0.76 -3.58", "H 2.62 -0.99 -3.57", "C 2.01 -0.18 -3.97", "H 0.49 -2.56 -3.56", "H -0.93 3.03 -3.57", "H 0.69 2.32 -3.56"]}, "reacted": {"shape": "three-dimensional", "distances_between_neighbours_ang": [2.56, 2.56, 2.73, 2.74, 2.79], "each_atom's_nearest_in_the_slab_ang": ["Si 2.44, Si 2.49, Si 2.49, Si 2.52, Si 2.60, Si 2.70", "Si 2.39, Si 2.40, Si 2.48, Si 2.60, Si 2.61, Si 2.62", "Si 2.44, Si 2.49, Si 2.49, Si 2.51, Si 2.60, Si 2.70", "Si 2.51, Si 2.58, Si 2.59, Si 2.60, Si 2.63, Si 2.63"], "heights_over_the_clean_slab's_highest_atom_but_H_ang": [-3.01, -4.27, -3.01, -3.12], "slab_bonds_parted": {"Si–Si": 1}, "largest_move_of_a_slab_atom_but_H_ang": 1.64, "bader_charge_e": 1.96, "atoms'_Hirshfeld_moments_muB": [3.3, 2.8, 3.3, 3.5], "moment_of_the_cell_muB": 14.0, "work_function_eV": 3.18, "distance_to_its_periodic_image_ang": 8.3, "atoms_from_its_middle_ang": ["Mn 0.56 -1.28 0.34", "Mn -1.64 -0.94 -0.92", "Mn -0.83 1.13 0.34", "Mn 1.90 1.10 0.23"], "nearest_slab_atoms_ang": ["Si -3.55 0.23 -1.75", "Si -1.57 -3.19 -1.75", "Si 0.48 2.67 1.71", "Si 2.55 -0.92 1.71", "Si 0.43 0.25 -1.62", "Si -1.50 -0.87 1.67", "Si 0.53 0.30 2.29", "Si -1.47 3.63 0.65", "Si 2.41 -3.09 0.65", "Si -3.38 0.26 0.62", "Si -1.46 -3.06 0.62", "Si 4.35 0.25 0.68", "Si 2.39 3.64 0.68", "Si -3.51 -2.03 -2.49", "Si -1.54 1.30 -2.46", "Si 0.35 -1.98 -2.46", "Si 2.31 1.34 -2.48", "Si 4.31 2.49 1.46", "Si 0.46 -4.17 1.41", "Si -3.38 2.48 1.41", "Si 4.22 0.21 -1.68", "Si 2.29 3.55 -1.68", "Si 2.29 -3.09 -1.69", "Si -1.53 3.53 -1.69"]}}, "states_in_HSE06+D3(BJ)": {"flat": {"moment_of_the_cell_muB": 12.0, "highest_filled_and_lowest_empty_level_on_the_mesh_from_the_vacuum_eV": [-3.0, -2.51]}, "heaped": {"moment_of_the_cell_muB": 20.0, "highest_filled_and_lowest_empty_level_on_the_mesh_from_the_vacuum_eV": [-4.5, -2.84]}, "clean slab": {"band_edges_from_the_vacuum_on_a_3x3_mesh_through_Gamma_eV": [-4.23, -2.56]}, "D3's_part_of_heaped_less_flat_which_can_jump_with_coordination_eV": 1.53}, "lone_adatom": {"binding_against_the_free_atom_eV": {"r²SCAN+rVV10": 1.69, "PBEsol": 3.0, "rev-vdW-DF2": 1.99, "HSE06+D3(BJ)": 0.72}, "in_r²SCAN+rVV10": {"each_atom's_nearest_in_the_slab_ang": ["Si 2.39, Si 2.41, Si 2.41, Si 2.45, Si 2.67, Si 2.67"], "heights_over_the_clean_slab's_highest_atom_but_H_ang": [-3.45], "largest_move_of_a_slab_atom_but_H_ang": 0.12, "atoms'_Hirshfeld_moments_muB": [2.9], "moment_of_the_cell_muB": 3.0, "work_function_eV": 2.95}}, "free_atom's_unpaired_electrons": {"r²SCAN+rVV10": 5.0, "PBEsol": 5.0, "rev-vdW-DF2": 5.0, "HSE06+D3(BJ)": 5.0}, "clean_slab_in_r²SCAN+rVV10": {"band_edges_from_the_vacuum_on_a_3x3_mesh_through_Gamma_eV": [-3.96, -2.72]}, "other_runs": "Those of the lone adatom, the clean slab and the other references are in this pair's record of two atoms, and each smaller cluster's in its own.", "notes_on_the_results": {"doubts": ["The lone adatom lies 3.5 Å below the slab's highest atom but H, and so in the surface or a hollow of it.", "An atom of the flat cluster of 3 lies 4.4 Å below the slab's highest atom but H, and so in the surface or a hollow of it.", "An atom of the flat cluster lies 4.4 Å below the slab's highest atom but H, and so in the surface or a hollow of it.", "The cluster that the energies use lies wholly beneath the slab's top layer, so they say nothing of how the metal binds to this surface or wets it.", "The flat cluster lies down in the surface or beneath it, and the heaped one higher, so heaped less flat compares two places, and isn't a preference of shape.", "With 3 and 4 Mn a reacted structure lies lower in r²SCAN+rVV10, so the intact ones that the energies use are only metastable.", "The program questioned the state or energy of the lone adatom in HSE06+D3(BJ) (excitonic_instability)."]}, "run_times": ["relaxations with a learned potential, and not DFT, 5 runs (103 atoms): 1 to 24 s each on one shared H100.", "search for a cluster's structures on the learned potential PET-MAD-S v1.6.0 (103 atoms): 1,280 s on 8 vCPUs (AMD EPYC).", "search for a cluster's structures on the learned potential PET-OMat-S v1.0.0 (103 atoms): 824 s on 8 vCPUs (AMD EPYC).", "r²SCAN+rVV10 points of a first look at a cluster, in the DFT code, 7 runs (103 atoms): 118 to 266 s each on 8 vCPUs (AMD EPYC, AMD EPYC 9755, Intel Xeon).", "r²SCAN+rVV10 points of a first look at a cluster (first steps chosen on PET-MAD-S v1.6.0, corrected to them), in the DFT code, 7 runs (103 atoms): 143 to 451 s each on 8 vCPUs (AMD EPYC, AMD EPYC 9755, Intel Xeon).", "r²SCAN+rVV10 points of a first look at a cluster (first steps chosen on PET-OMat-S v1.0.0, corrected to them), in the DFT code, 3 runs (103 atoms): 151 to 348 s each on 8 vCPUs (AMD EPYC 9755, Intel Xeon).", "r²SCAN+rVV10 points that relax a cluster (first steps chosen on PET-OMat-S v1.0.0, corrected to them), in the DFT code, 2 runs (103 atoms): 344 to 394 s each on 8 vCPUs (AMD EPYC, Intel Xeon).", "r²SCAN+rVV10 points that relax a cluster, in the DFT code, 7 runs (103 atoms): 28 to 2,463 s each on 8 vCPUs (AMD EPYC, Intel Xeon).", "r²SCAN+rVV10 points that relax a cluster (first steps chosen on PET-MAD-S v1.6.0, corrected to them), in the DFT code, 2 runs (103 atoms): 537 to 1,000 s each on 8 vCPUs (Intel Xeon).", "r²SCAN+rVV10 points that relax a cluster, with the search for lower states (first steps chosen on PET-OMat-S v1.0.0, corrected to them), in the DFT code (103 atoms): 3,705 s on 16 vCPUs (Intel Xeon).", "r²SCAN+rVV10 points that relax a cluster, with the search for lower states, in the DFT code, 5 runs (103 atoms): 636 to 832 s each on 16 vCPUs (Intel Xeon).", "r²SCAN+rVV10 points that relax a cluster, with the search for lower states (first steps chosen on PET-MAD-S v1.6.0, corrected to them), in the DFT code, 2 runs (103 atoms): 1,157 to 1,318 s each on 16 vCPUs (AMD EPYC, Intel Xeon).", "search for a cluster's structures at the lone adatom's depth, on the learned potential PET-MAD-S v1.6.0, 4 runs (103 atoms): 151 to 434 s each on 16 vCPUs (AMD EPYC).", "search for a cluster's structures at the lone adatom's depth, on the learned potential PET-OMat-S v1.0.0, 4 runs (103 atoms): 131 to 314 s each on 16 vCPUs (AMD EPYC, Intel Xeon).", "r²SCAN+rVV10 points of a first look at a cluster (first steps chosen on PET-MAD-S v1.6.0, corrected to them), in the DFT code, 3 runs (103 atoms): 25 to 27 s each on one H100.", "r²SCAN+rVV10 points of a first look at a cluster (first steps chosen on PET-OMat-S v1.0.0, corrected to them), in the DFT code, 8 runs (103 atoms): 20 to 31 s each on one H100.", "r²SCAN+rVV10 points that relax a cluster (first steps chosen on PET-MAD-S v1.6.0, corrected to them), in the DFT code, 2 runs (103 atoms): 22 to 45 s each on one H100.", "r²SCAN+rVV10 points that relax a cluster (first steps chosen on PET-OMat-S v1.0.0, corrected to them), in the DFT code, 5 runs (103 atoms): 19 to 34 s each on one H100.", "r²SCAN+rVV10 points that relax a cluster, with the search for lower states (first steps chosen on PET-OMat-S v1.0.0, corrected to them), in the DFT code, 2 runs (103 atoms): 62 to 130 s each on one H100.", "r²SCAN+rVV10 points that relax a cluster, with the search for lower states (first steps chosen on PET-MAD-S v1.6.0, corrected to them), in the DFT code, 2 runs (103 atoms): 56 to 69 s each on one H100.", "PBEsol points that relax a cluster, with the search for lower states (first steps chosen on PET-OMat-S v1.0.0, corrected to them), in the DFT code (103 atoms): 64 s on one H100.", "rev-vdW-DF2 points that relax a cluster, with the search for lower states (first steps chosen on PET-OMat-S v1.0.0, corrected to them), in the DFT code (103 atoms): 83 s on one H100.", "HSE06+D3(BJ) single point of a cluster on its slab, with the search for lower states, in the DFT code, 2 runs (103 atoms): 51 to 92 s each on one H100.", "r²SCAN+rVV10 single points of a cluster lifted off its slab, with the search for lower states, in the DFT code (4 atoms): 24 s on one H100.", "PBEsol points that relax a cluster, with the search for lower states, in the DFT code (103 atoms): 335 s on 16 vCPUs (Intel Xeon).", "rev-vdW-DF2 points that relax a cluster, with the search for lower states, in the DFT code (103 atoms): 659 s on 16 vCPUs (Intel Xeon).", "r²SCAN+rVV10 single points of a cluster lifted off its slab, with the search for lower states, in the DFT code (4 atoms): 107 s on 8 vCPUs (Intel Xeon)."]}